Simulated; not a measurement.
{"formula": "Pt3Ge2", "space_group": "Cmcm", "property": "surface energy and work function", "of": {"face": "(1 0 0)", "termination": "Pt3Ge2, with Pt3Ge2 at 1.74 Å beneath it as cut"}, "method": {"name": "r²SCAN on a slab", "program": "dft", "known_error": "In our r²SCAN tests, work functions were 0.2 eV too low on average and up to 0.7 (37 faces of 16 crystals), and five elements' mean surface energies within 21% of measurement; compounds' are untested."}, "notes": ["The surface stress is rough: in our test on one face of a metal, it went from 0.8 to 1.9 N/m with the mesh and the thickness.", "The cut breaks 25.8 Pt–Ge (2.56 to 2.66 Å) and 4.3 Pt–Pt (2.94 Å) bonds per nm², for the two new faces together.", "The slab is bare and stoichiometric. A learned potential (PET-OMat) chose its cut and starting positions, from which r²SCAN relaxed it. A reconstruction may have been missed, and no other thickness was tried.", "The values leave out spin–orbit coupling.", "The remaining notes are on the crystal's structure and ground state.", "A measured crystal that otherwise matches it is reported with a distortion to a lower symmetry, which the calculated one lacks."], "structure": {"cell": {"a": 3.478, "b": 12.238, "c": 7.605}, "sites": [["Pt", "4c", 0, 0.4653, 0.25], ["Pt", "8f", 0, 0.34, 0.5585], ["Ge", "4a", 0, 0, 0], ["Ge", "4c", 0, 0.2567, 0.25]], "relaxed_in": "r²SCAN", "starting_structure": "a calculated one from the Materials Project", "slab": {"atoms": 60, "thickness_A": 10.4, "surface_cell": {"a": 7.6, "b": 12.24, "gamma": 90.0}}}, "values": {"surface_energy_J_per_m2": 1.15, "work_function_eV": 4.93, "tensile_surface_stress_averaged_over_directions_N_per_m": 0.6, "outer_atoms_move_out_from_slab_middle_A": {"Pt": -0.15, "Ge": -0.08}}, "ground_state": {"method": "r²SCAN", "program": "dft", "energy_above_hull_meV_per_atom": 10, "magnetic_order": "none"}, "run_times": {"this_property": ["The learned potential PET-OMat, first guess at the structure, which DFT may not use (10 atoms): 9 s on 4 vCPUs (AMD EPYC).", "The learned potential PET-OMat, screening and relaxations of candidate slabs, 4 runs (at most 112 atoms): from 39 s (1 face) to 12 min (13 faces) on 16 vCPUs, summing to 15 min.", "r²SCAN relaxation in a fixed cell, 3 runs (cell with vacuum): from 5.2 min (40 atoms, 25 k-points, 6 steps) to 24 min (60 atoms, 30 k-points, 5 steps) on 16 vCPUs (AMD EPYC), summing to 35 min.", "r²SCAN single point, 6 runs: from 40 s (10 atoms, 1,400 k-points) to 12 min (60 atoms, 64 k-points, cell with vacuum) on 16 vCPUs (AMD EPYC), summing to 21 min.", "Together these used 19 vCPU-hours.", "These runs were for 3 cuts of its faces together."]}}